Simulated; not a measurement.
{"formula": "LaScGe", "space_group": "I4/mmm", "property": "surface energy and work function", "of": {"face": "(1 0 3)", "termination": "half a plane of Sc, with Ge at 0.50 Å beneath it as cut"}, "method": {"name": "r²SCAN on a slab", "program": "dft", "known_error": "In our r²SCAN tests on four faces of Fe and Ni, work functions were 0.25 to 1.0 eV too low, and Fe's mean surface energy matched measurement; other magnets' are untested."}, "notes": ["The slab was started in the crystal's magnetic order, and no other was tried at the face.", "The surface stress is rough: in our test on one face of a metal, it went from 0.8 to 1.9 N/m with the mesh and the thickness.", "The cut leaves half of one plane on each side, and a face that ends in a whole plane can have very different values.", "The slab is bare and stoichiometric. A learned potential (PET-OMat) chose its cut and starting positions, from which r²SCAN relaxed it. A reconstruction may have been missed, and no other thickness was tried.", "The remaining notes are on the crystal's structure and ground state.", "r²SCAN can give a metal moments that are too large, or that the real one lacks, and can choose the wrong order."], "structure": {"cell": {"a": 4.371, "c": 16.376}, "sites": [["La", "4e", 0, 0, 0.1771], ["Sc", "4c", 0, 0.5, 0], ["Ge", "4e", 0, 0, 0.382]], "relaxed_in": "r²SCAN", "starting_structure": "a calculated one from the Materials Project", "slab": {"atoms": 36, "thickness_A": 10.2, "surface_cell": {"a": 4.37, "b": 20.98, "gamma": 90.0}}}, "values": {"surface_energy_J_per_m2": 1.21, "work_function_eV": 3.55, "tensile_surface_stress_averaged_over_directions_N_per_m": 0.7, "outer_atoms_move_out_from_slab_middle_A": {"Sc": -0.12}}, "ground_state": {"method": "r²SCAN", "program": "dft", "energy_above_hull_meV_per_atom": 0, "magnetic_order": "ferromagnetic"}, "notes_on_the_results": {"notes": ["The cut breaks 13.1 La–Ge (3.24 to 3.35 Å), 8.7 La–Sc (3.63 Å), 4.4 La–La (3.91 Å), 4.4 Sc–Ge (2.92 Å) and 4.4 Sc–Sc (3.09 Å) bonds per nm², for the two new faces together.", "Another cut of this face gives 1.23 J/m², as the mean of its two sides."]}, "run_times": {"this_property": ["The learned potential PET-OMat, first guess at the structure, which DFT may not use (6 atoms): 12 s on 4 vCPUs (AMD EPYC).", "The learned potential PET-OMat, screening and relaxations of candidate slabs, 3 runs (at most 96 atoms): from 22 s (1 face) to 62 s (12 faces) on 16 vCPUs (Intel Xeon), summing to 1.8 min.", "r²SCAN relaxation in a fixed cell, 6 runs (spin-polarised, cell with vacuum): from 23 s (12 atoms, 81 k-points, 4 steps) to 5.5 min (18 atoms, 45 k-points, 4 steps) on 16 vCPUs (AMD EPYC), summing to 22 min.", "r²SCAN single point, 11 runs (spin-polarised): from 26 s (12 atoms, 169 k-points, cell with vacuum) to 7.3 min (18 atoms, 91 k-points, cell with vacuum) on 16 vCPUs (AMD EPYC), summing to 31 min.", "Together these used 15 vCPU-hours.", "These runs were for 6 cuts of its faces together."]}}